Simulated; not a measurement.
{"formula": "Tl3Pu2Br8", "space_group": "C2/m", "property": "relaxed structure and formation energy", "method": {"name": "r²SCAN+U (U = 1 eV on Pu)", "program": "dft", "known_error": "On 18 oxides and halides of Np and Pu in our tests, each left out of the fit of its elements' energies, it missed measured formation enthalpies by 0.04 eV per atom on average, but, partly against estimated enthalpies, it put some halides 0.05 to 0.27 too low."}, "notes": ["A learned potential took the relaxation's first steps, and DFT finished it. No distortion of lower symmetry was looked for, except any that an order of spins or orbitals brings, so the crystal may be unstable against one.", "The values with spin–orbit coupling rest on a further run, with no atom moved and the spins started along c. All the others leave it out.", "The hull is built from a list of measured and predicted phases of these elements, in the same method. Most of those were relaxed by a learned potential and then loosely by DFT, which in a few left the potential's cell as it was.", "The energies of the metals with a U, and of O₂, F₂ and Cl₂, each have a shift that is fitted to measured formation enthalpies.", "The density takes Pu's mass number as 244.", "A label such as Tl1 counts that element's sites, in the structure's order.", "The formation energy is relative to hcp Tl, Pu's fitted energy and solid Br₂.", "Our list of phases has no other structure of this formula, so none was compared.", "The moments on plutonium are the spins alone, without the orbital moment, which opposes the spin and is usually as large or larger. The real moments on plutonium, and their order, may be quite different, and in many such metals they vanish. With five 5f electrons plutonium's real moment is about 1 μB at most, and with six it is zero, so a larger spin here doesn't mean a larger real moment.", "Plutonium has no stable isotope, so this crystal is radioactive.", "The formation energy isn't corrected for spin–orbit coupling.", "r²SCAN+U can choose the wrong magnetic order, or give one to a crystal that really has none."], "caution": "Some of these results are doubtful; see the notes after them.", "values": {"formation_energy_eV_per_atom": -1.485, "energy_above_hull_meV_per_atom": 72, "band_gap_eV": 0.0, "states_at_fermi_level_per_eV_per_atom": 0.41, "unenhanced_sommerfeld_coefficient_mJ_per_K2_per_mol_of_atoms": 0.96, "density_g_per_cm3": 5.63, "volume_Å3_per_atom": 39.49, "magnetic_order": "ferromagnetic", "kind_of_order_is_decided_in_this_method": false, "net_moment_μB_per_formula_unit": 11.0, "band_gap_with_spin_orbit_eV": 0.0, "states_at_fermi_level_with_spin_orbit_per_eV_per_atom": 0.43, "dimensions_of_bonding": 3, "is_polar": false, "nearest_neighbours_Å": {"Pu–Br": 2.89, "Tl–Br": 3.21}, "neighbours": {"Tl1": "6 Br (2 at 3.29 and 4 at 3.39 Å) [TlBr₆ octahedron, angles 79 to 101°]", "Tl2": "6 Br (2 at 3.21, 2 at 3.34 and 2 at 3.38 Å) [TlBr₆ octahedron, angles 76 to 106°]", "Pu": "6 Br (1 at 2.89, 1 at 2.93 and 4 at 3.01 Å) [PuBr₆ octahedron, angles 82 to 103°]", "Br1": "1 Pu at 2.93 Å and 3 Tl (1 at 3.29 and 2 at 3.34 Å)", "Br2": "1 Pu at 2.89 Å and 2 Tl at 3.21 Å", "Br3": "2 Pu at 3.01 Å (98° apart) and 2 Tl at 3.38 and 3.39 Å"}, "lowest_mixture_of_other_formulas": [{"formula": "Tl2PuBr5", "space_group": "Pnma", "share_of_atoms": 0.739, "formation_energy_eV_per_atom": -1.531, "structure_is_from": "Alexandria"}, {"formula": "Pu2Br5", "space_group": "P2_1/m", "share_of_atoms": 0.215, "formation_energy_eV_per_atom": -1.983, "structure_is_by_analogy": true}, {"formula": "Tl", "share_of_atoms": 0.046}], "energy_above_that_mixture_meV_per_atom": 72}, "structure": {"cell": {"a": 16.511, "b": 9.053, "c": 7.216, "beta": 107.87}, "sites": [["Tl", "2a", 0, 0, 0], ["Tl", "4h", 0, 0.2588, 0.5], ["Pu", "4i", 0.2538, 0, 0.5162], ["Br", "4i", 0.1348, 0, 0.7452], ["Br", "4i", 0.3631, 0, 0.27], ["Br", "8j", 0.1483, 0.2395, 0.2666]], "relaxed_in": "r²SCAN+U (U = 1 eV on Pu)", "before_relaxation": {"source": "a calculated one from the Alexandria database", "space_group": "C2/m", "cell": {"a": 16.486, "b": 8.949, "c": 7.463, "beta": 107.07}, "sites": [["Tl", "2a", 0, 0, 0], ["Tl", "4h", 0, 0.2601, 0.5], ["Pu", "4i", 0.2518, 0, 0.5135], ["Br", "4i", 0.1338, 0, 0.7403], ["Br", "4i", 0.3608, 0, 0.2746], ["Br", "8j", 0.1497, 0.241, 0.2734]]}}, "notes_on_the_results": {"notes": ["The states at the Fermi level are averaged over about 0.1 eV. Its bands overlap so little that this average may be what gives it most of them, so they and the Sommerfeld coefficient are only rough.", "Through its 6 Br, Tl1 shares edges with 4 Tl and 2 Pu, and corners with 6 Pu. Through its 6 Br, Tl2 shares edges with 4 Tl and 4 Pu. Through its 6 Br, Pu shares edges with 5 Tl and 2 Pu, and corners with 3 Tl.", "The magnetic order is undecided, since the lowest states are too close to rank with confidence.", "Occupations of the f shells' natural orbitals, out of 1 for each spin, with U = 1 eV on Pu: Pu, majority 1.00 × 4, 0.99, 0.52, 0.05 and minority 0.03, 0.02 × 2, 0.01 × 3, 0.00. These 5f orbitals are found without spin–orbit coupling, which would mix them, so the real states are combinations of them.", "The electrons with a U may settle in several states, and this is the lowest that a search found in this cell.", "Any gap is under 0.05 eV, as the valence and conduction bands touch or nearly do. They are at most 0.02 eV apart.", "The crystal comes out as a metal with its U, which suits insulators: a U favours moments, and an order of charges or orbitals that would open a gap can be missed."]}, "run_times": {"relaxation_and_ground_state": ["The learned potential PET-OMat, first guess at the structure, which DFT may not use (13 atoms): 17 s on 4 vCPUs (AMD EPYC).", "r²SCAN+U single point, 4 runs (13 atoms, spin-polarised): from 44 s (12 k-points, light settings) to 2.2 min (24 k-points) on 4 vCPUs (Intel Xeon), summing to 6.2 min.", "r²SCAN+U single point, 15 runs (spin-polarised, light settings): from 16 s (13 atoms, 60 k-points) to 2.2 min (26 atoms, 30 k-points) on 16 vCPUs, summing to 13 min.", "r²SCAN+U search for the lowest filling of the orbitals, 2 runs (13 atoms, 6 k-points, spin-polarised, light settings): 56 s to 1.8 min each on 4 vCPUs (Intel Xeon).", "r²SCAN+U relaxation, 6 runs (spin-polarised): from 2.3 min (13 atoms, 240 k-points, 2 steps) to 3.3 h (26 atoms, 120 k-points, 8 steps) on 16 vCPUs, summing to 3.9 h.", "r²SCAN+U single point with band energies, 2 runs (13 atoms, 240 k-points, spin-polarised): 81 s (bands at 10 k-points) and 4.9 min (bands at 143 k-points) on 16 vCPUs.", "r²SCAN+U single point with density of states (13 atoms, 48 k-points, 384-point k-mesh for the density of states, spin-polarised): 90 s on 16 vCPUs (Intel Xeon).", "r²SCAN+U+SOC single point with density of states (13 atoms, 48 k-points, 384-point k-mesh for the density of states): 17 min on 16 vCPUs (Intel Xeon).", "Together these used 73 vCPU-hours."]}}